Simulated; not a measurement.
{"formula": "Si2SeS3", "space_group": "Cm", "property": "point defect", "of": {"defect": "P on Si's site"}, "method": {"name": "HSE06 supercell at one k-point, with the atoms held where r²SCAN+rVV10 left them after a search in PBEsol, and corrected for its size", "program": "VASP 6.6.1, with our DFT code for the band gap and the permittivities, and pydefect 0.10.1 for the correction", "known_error": "Twenty donors' levels were 0.13 eV from measured ones on average, but the eight deeper than 0.1 eV were 0.3 off and the worst 1.2."}, "notes": ["Charges from +1 to −1 were calculated, in a supercell of 48 atoms whose images lie 11.2 Å apart. There, at one mean-value k-point, away from Γ, VASP relaxed twelve defect structures with PBEsol, and then, with r²SCAN+rVV10, the best at each charge that the defect held. A relaxation stops, often at its first step in the second functional, once it is predicted to gain under 4 meV more in the first or 8 meV in the second, and that gain is counted. One that runs out of steps may have up to 50 meV left. The size correction (after Kumagai and Oba) uses a static permittivity of 3.7 to 8.0 by axis.", "Only the nearest neighbours are listed, so longer bonds may be left out.", "The remaining notes are on the crystal's structure and ground state.", "The gap in r²SCAN+rVV10 is typically 20 to 30% too narrow, by our tests."], "caution": "Some of these results are doubtful; see the notes after them.", "structure": {"cell": {"a": 11.173, "b": 5.597, "c": 5.618, "beta": 119.97}, "sites": [["Si", "4b", 0, 0.2472, 0], ["Se", "2a", 0.3722, 0, 0.6461], ["S", "2a", 0.1181, 0, 0.9115], ["S", "2a", 0.6164, 0, 0.3186], ["S", "2a", 0.8865, 0, 0.1012]], "relaxed_in": "r²SCAN+rVV10", "starting_structure": "a calculated one from the Open Quantum Materials Database"}, "values": {"host_band_gap_eV": 3.49, "stable_charges": [1, 0, -1], "transition_levels": [{"charges": "+1/0", "above_valence_band_eV": 1.89, "below_conduction_band_eV": 1.6}, {"charges": "0/-1", "above_valence_band_eV": 2.22, "below_conduction_band_eV": 1.27}]}, "ground_state": {"method": "r²SCAN+rVV10", "program": "our DFT code", "energy_above_hull_meV_per_atom": 13, "magnetic_order": "none"}, "notes_on_the_results": {"notes": ["VASP then ran HSE06 on three of the defect's structures and on the perfect cell, with the atoms held. Those are the states that were stable in r²SCAN or might become so, and the hybrid hasn't tested any other charge. The valence-band top is the perfect cell's highest level, moved by r²SCAN's step from its k-point to the true top, and the gap of 3.5 eV is HSE06's by our DFT code.", "As the Fermi level rises through the gap, the defect's charge goes from +1 to 0, then −1. (+1/0) lies 1.89 eV above the valence-band top and 1.60 eV below the conduction-band bottom. (0/−1) lies 2.22 eV above the valence-band top and 1.27 eV below the conduction-band bottom.", "Counting from the valence-band top, the study from r²SCAN+rVV10's energies, in the same gap, has (+1/0) at 1.72 eV; (0/−1) at 2.19 eV.", "At a charge of +1, it has 3 S at 2.06 Å and 1 Se at 2.22 Å, where Si had 3 S at 2.14 Å and 1 Se at 2.27 Å. At a charge of 0, with one unpaired electron and 81% of the atoms' spin on one Se, one P and one S, it has 3 S at 2.13 to 2.20 Å and 1 Se at 2.46 Å, where Si had 3 S at 2.14 Å and 1 Se at 2.27 Å, and lies 0.3 Å off the site. At a charge of −1, it has 2 S at 2.14 to 2.32 Å and 1 Se at 2.35 Å, where Si had 3 S at 2.14 Å and 1 Se at 2.27 Å (of which 1 S is now 2.68 Å away), and lies 0.9 Å off the site, and 3 S atoms have moved 0.6 to 0.8 Å off their sites.", "HSE06 often makes so wide a gap too narrow, by a few tenths of an eV or, in the widest, by over 2 eV, so levels may lie further from one edge or both than is given, and one just inside the true gap may be missed."]}, "run_times": {"this_property": ["Our DFT code, r²SCAN single point, 2 runs (6 atoms): 8 s (4×4×4 k-mesh) and 14 s (245 k-points) on 4 vCPUs (AMD EPYC).", "Our DFT code, r²SCAN single point with band energies, 4 runs (6 atoms): from 8 s (4×4×4 k-mesh, bands at 10 k-points) to 18 s (4×4×4 k-mesh, bands at 132 k-points) on 4 vCPUs (AMD EPYC), summing to 46 s.", "Our DFT code, HSE06 single point with band energies (6 atoms, 4×4×4 k-mesh, bands at 2 k-points): 34 s on 16 vCPUs (AMD EPYC).", "Our DFT code, r²SCAN DFPT Γ-point phonons, permittivity and Born charges with their ground state (6 atoms, 4×4×4 k-mesh, further k-points of its own for the field's response): 16 s on 16 vCPUs (AMD EPYC).", "pydefect, finite-size charge corrections, 13 runs: 2 to 3 s each on 4 vCPUs, summing to 30 s.", "Its runs, timed or not, include those on the perfect crystal, and the semilocal search for the defect's structures."]}}